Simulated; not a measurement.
{"formula": "Sr3MgTa2O9", "space_group": "P-3m1", "property": "vacancy", "of": {"defect": "Sr vacancy", "charge": 0}, "method": {"name": "r²SCAN supercell, relaxed in a fixed cell", "program": "dft", "known_error": "In 25 pure metals the vacancy's energy was 0.3 eV from the measured one on average and up to 1.1 eV off, and five vacancies other than O's in compounds with a gap were 0.2 to 1.1 eV too low; no alloy or metallic compound was checked, and of magnetic compounds only two oxides, whose O vacancies were 0.3 and 0.9 eV too high."}, "notes": ["Only the neutral defect was calculated, though in a crystal with a gap a charged one may cost less.", "An element's sites are numbered in the order in which the structure lists them.", "The values leave out spin–orbit coupling.", "The remaining notes are on the crystal's structure and ground state.", "A real form can lie above another if it is made at high pressure or temperature. DFT can also misrank two forms, as r²SCAN puts rutile above anatase, and hcp Co above bcc.", "In a wide-gap oxide of Ti, V, Nb, Ta, Mo or W, the gap in r²SCAN is typically 0 to 15% below the measured edge of absorption, by our tests."], "values": {"formation_energy_with_its_atom_put_in_its_element_eV": null, "element_as": null, "change_of_net_moment_muB": null}, "structure": {"cell": {"a": 5.656, "c": 6.954}, "sites": [["Sr", "1a", 0, 0, 0], ["Sr", "2d", "1/3", "2/3", 0.3376], ["Mg", "1b", 0, 0, 0.5], ["Ta", "2d", "1/3", "2/3", 0.8209], ["O", "3e", 0.5, 0, 0], ["O", "6i", 0.1692, 0.8308, 0.672]], "relaxed_in": "r²SCAN", "starting_structure": "a calculated one from the Materials Project"}, "ground_state": {"method": "r²SCAN", "program": "dft", "energy_above_hull_meV_per_atom": 10, "magnetic_order": "none"}, "notes_on_the_results": {"notes": ["Its energy isn't settled. The crystal itself has a lower form, into which the defect lets it relax. With the atom put back, the supercell of 120 atoms relaxes to 11 meV per atom under the crystal, or 1.36 eV in all. There O has moved furthest, by 0.31 Å, and to within 0.1 Å the space group is P2_1/c. In a supercell of 120 atoms that repeats every 11.3 Å, the calculation gave 9.91 eV for the vacancy on Sr2, against fcc Sr (space group Fm-3m, ferromagnetic in r²SCAN, unlike the real metal; the moments lower that metal by about 8 meV per Sr atom). The vacancy is set against the supercell relaxed without it, which lies 1.36 eV under the undistorted crystal. A lone vacancy's energy in this crystal may be very different, so nothing here counts as a value. A learned potential (PET-OMat) finds the crystal itself ready to distort, as DFT does, so DFT started from the undistorted crystal. There was no general search for other minima, and one may be lower. Seven further starting structures for DFT had a new bond between two of the vacancy's anions. One of those gave the lowest form. Its lead over the other forms may include the crystal's own gain.", "The remaining notes are on the crystal's structure and ground state.", "The crystal lies 10 meV per atom above another structure of this formula, one from our own calculations in space group P-3c1."]}, "run_times": {"this_property": ["The learned potential PET-OMat, relaxations of a supercell with a vacancy (119 atoms, 2 defect positions): 1.9 min on 16 vCPUs (Intel Xeon).", "r²SCAN relaxation in a fixed cell, 11 runs (9 k-points): from 68 s (119 atoms, spin-polarised, 2 steps) to 4.1 min (119 atoms, 11 steps) on 16 vCPUs, summing to 25 min.", "r²SCAN single point, 21 runs: from 49 s (119 atoms, 9 k-points, spin-polarised) to 2.6 min (119 atoms, 18 k-points) on 16 vCPUs, summing to 40 min.", "r²SCAN single point, 2 runs (15 atoms): 6 s (72 k-points) and 7 s (144 k-points) on 4 vCPUs (AMD EPYC).", "Together these used 18 vCPU-hours.", "Its runs, timed or not, include those on the perfect crystal, but not any shared ones behind its element's energy."]}}